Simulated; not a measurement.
{"formula": "SiOF2", "space_group": "Pnna", "property": "phonon spectrum", "method": {"name": "harmonic phonons by finite displacements in r²SCAN+rVV10", "program": "Our DFT code for the forces and phonopy 4.13 for the interpolation, with our own scripts for the force constants and sums", "known_error": "In our tests of r²SCAN, 11 of 136 crystals with a measured structure had an imaginary mode, and in 7 crystals whose lowest mode was at 20i to 73i cm⁻¹, VASP's lay within 9 cm⁻¹ of it."}, "notes": ["The force constants are from frozen waves at 8 distinct wavevectors, on a superlattice that is at least 9 Å across.", "The LO–TO splitting is from Born charges and ε∞ found by perturbation theory in our DFT code with r²SCAN.", "The zone's boundary is listed only where a wave doubles the cell.", "The dispersion's lines are in the reciprocal axes of the conventional cell, and run from Γ up to the wave that doubles the primitive cell. A point with * is interpolated, which is least sure for the lowest branches, and can make a real mode imaginary. At ζ = 0 the longitudinal modes have their shift for that direction. On a superlattice under 10 Å across, a low mode with * can be off by half or more, as one was in our test of HfVGe. A mode with * that lies below the lowest calculated one may be the interpolation's own error.", "A negative frequency is an imaginary one.", "Wavevectors q are in the reciprocal axes of the conventional cell.", "The remaining notes are on the crystal's structure and ground state.", "The gap of a halide in r²SCAN+rVV10 is typically 25 to 35% too narrow, by our tests."], "caution": "Some of these results are doubtful; see the notes after them.", "values": {"has_imaginary_modes": true, "most_imaginary_frequency_cm-1": -24, "most_imaginary_at": "q = (1/2, 0, 0)", "highest_frequency_cm-1": 1178, "optical_frequencies_at_gamma_cm-1": [-20, -8, -6, 46, 48, 61, 84, 111, 116, 167, 188, 210, 213, 233, 233, 236, 236, 298, 306, 311, 317, 396, 397, 405, 407, 453, 455, 457, 476, 593, 594, 839, 840, 861, 881, 968, 968, 977, 982, 996, 1001, 1058, 1058, 1117, 1178], "frequencies_at_zone_boundary_cm-1": {"q = (1/2, 0, 0)": [-24, -24, 45, 45, 66, 66, 76, 76, 89, 89, 119, 119, 159, 159, 181, 181, 217, 217, 255, 255, 305, 305, 321, 321, 402, 402, 405, 405, 453, 453, 462, 462, 589, 589, 860, 860, 860, 860, 956, 956, 1001, 1001, 1037, 1037, 1059, 1059, 1117, 1117], "q = (0, 1/2, 0)": [-18, -18, 8, 8, 35, 35, 68, 68, 114, 114, 117, 117, 214, 214, 218, 218, 257, 257, 266, 266, 288, 288, 291, 291, 345, 345, 361, 361, 477, 477, 479, 479, 701, 701, 702, 702, 934, 934, 945, 945, 997, 997, 1002, 1002, 1120, 1120, 1143, 1143], "q = (0, 0, 1/2)": [-14, -14, -3, -3, 23, 23, 40, 40, 71, 71, 114, 114, 179, 179, 212, 212, 234, 234, 234, 234, 309, 309, 314, 314, 397, 397, 406, 406, 456, 456, 476, 476, 593, 593, 839, 839, 881, 881, 968, 968, 979, 979, 999, 999, 1058, 1058, 1178, 1178], "q = (0, 1/2, 1/2)": [-9, -9, 6, 6, 23, 23, 83, 83, 97, 97, 124, 124, 214, 214, 218, 218, 257, 257, 266, 266, 288, 288, 291, 291, 347, 347, 359, 359, 477, 477, 479, 479, 701, 701, 702, 702, 933, 933, 946, 946, 998, 998, 1001, 1001, 1123, 1123, 1140, 1140], "q = (1/2, 0, 1/2)": [15, 15, 21, 21, 68, 68, 83, 83, 89, 89, 117, 117, 159, 159, 181, 181, 217, 217, 255, 255, 305, 305, 321, 321, 402, 402, 405, 405, 453, 453, 463, 463, 589, 589, 857, 857, 863, 863, 956, 956, 1003, 1003, 1034, 1034, 1059, 1059, 1118, 1118], "q = (1/2, 1/2, 1/2)": [26, 26, 69, 69, 77, 77, 80, 80, 83, 83, 110, 110, 197, 197, 205, 205, 268, 268, 272, 272, 287, 287, 289, 289, 349, 349, 355, 355, 478, 478, 480, 480, 701, 701, 702, 702, 937, 937, 943, 943, 1010, 1010, 1013, 1013, 1110, 1110, 1111, 1111], "q = (1/2, 1/2, 0)": [46, 46, 46, 46, 79, 79, 79, 79, 100, 100, 100, 100, 201, 201, 201, 201, 270, 270, 270, 270, 288, 288, 288, 288, 352, 352, 352, 352, 479, 479, 479, 479, 702, 702, 702, 702, 940, 940, 940, 940, 1012, 1012, 1012, 1012, 1110, 1110, 1110, 1110]}, "dispersion_cm-1": {"(ζ, 0, 0)": {"ζ = 0": [-20, -8, -6, 0, 0, 0, 48, 48, 61, 84, 111, 116, 167, 188, 210, 213, 233, 233, 236, 244, 298, 306, 311, 317, 396, 397, 405, 407, 453, 457, 460, 476, 593, 594, 840, 861, 864, 881, 968, 968, 977, 982, 1001, 1047, 1058, 1058, 1117, 1178], "ζ = 1/4*": [-27, 9, 29, 43, 47, 52, 55, 66, 68, 98, 101, 116, 164, 175, 199, 199, 215, 228, 250, 251, 298, 308, 317, 318, 398, 401, 405, 405, 451, 461, 462, 466, 590, 591, 852, 860, 863, 870, 959, 963, 990, 991, 1018, 1045, 1058, 1058, 1114, 1147], "ζ = 1/3*": [-30, 12, 31, 52, 54, 58, 63, 76, 80, 92, 107, 116, 161, 168, 191, 191, 214, 225, 253, 253, 300, 308, 319, 320, 400, 402, 405, 405, 451, 461, 461, 463, 589, 590, 855, 859, 862, 866, 956, 960, 996, 996, 1025, 1043, 1058, 1058, 1113, 1134], "ζ = 1/2": [-24, -24, 45, 45, 66, 66, 76, 76, 89, 89, 119, 119, 159, 159, 181, 181, 217, 217, 255, 255, 305, 305, 321, 321, 402, 402, 405, 405, 453, 453, 462, 462, 589, 589, 860, 860, 860, 860, 956, 956, 1001, 1001, 1037, 1037, 1059, 1059, 1117, 1117]}, "(0, ζ, 0)": {"ζ = 0": [-20, -8, -6, 0, 0, 0, 46, 48, 61, 85, 111, 116, 167, 188, 210, 213, 233, 233, 236, 236, 298, 308, 311, 317, 396, 405, 407, 453, 455, 455, 457, 476, 593, 594, 839, 840, 861, 881, 968, 968, 981, 982, 996, 1001, 1058, 1117, 1171, 1178], "ζ = 1/4*": [-23, -14, -13, 4, 34, 38, 40, 83, 88, 112, 115, 124, 188, 196, 210, 214, 234, 235, 239, 250, 290, 291, 305, 319, 377, 389, 394, 398, 446, 455, 484, 492, 627, 628, 777, 779, 909, 926, 951, 959, 988, 988, 1001, 1004, 1101, 1116, 1146, 1163], "ζ = 1/3*": [-24, -10, -9, 7, 37, 38, 43, 89, 92, 112, 116, 129, 205, 208, 211, 216, 239, 241, 243, 257, 280, 283, 309, 320, 363, 367, 369, 386, 459, 463, 485, 490, 649, 650, 752, 754, 920, 935, 945, 954, 990, 993, 1001, 1007, 1113, 1117, 1139, 1157], "ζ = 1/2": [-18, -18, 8, 8, 35, 35, 68, 68, 114, 114, 117, 117, 214, 214, 218, 218, 257, 257, 266, 266, 288, 288, 291, 291, 345, 345, 361, 361, 477, 477, 479, 479, 701, 701, 702, 702, 934, 934, 945, 945, 997, 997, 1002, 1002, 1120, 1120, 1143, 1143]}, "(0, 0, ζ)": {"ζ = 0": [-20, -8, -6, 0, 0, 0, 46, 48, 61, 84, 111, 116, 167, 188, 211, 213, 233, 233, 236, 236, 306, 311, 311, 317, 396, 397, 405, 407, 455, 457, 476, 477, 593, 594, 839, 840, 881, 881, 968, 968, 977, 982, 996, 1001, 1058, 1058, 1178, 1178], "ζ = 1/4*": [-18, -9, -5, -1, 10, 21, 35, 55, 60, 80, 112, 116, 170, 186, 211, 213, 233, 234, 235, 236, 307, 310, 312, 316, 396, 397, 406, 407, 455, 456, 476, 477, 593, 593, 839, 840, 881, 881, 968, 968, 978, 981, 997, 1001, 1058, 1058, 1178, 1178], "ζ = 1/2": [-14, -14, -3, -3, 23, 23, 40, 40, 71, 71, 114, 114, 179, 179, 212, 212, 234, 234, 234, 234, 309, 309, 314, 314, 397, 397, 406, 406, 456, 456, 476, 476, 593, 593, 839, 839, 881, 881, 968, 968, 979, 979, 999, 999, 1058, 1058, 1178, 1178]}}, "density_of_states": {"bin_width_cm-1": 100, "percent_of_modes": [18, 9, 16, 12, 10, 1, 3, 3, 3, 10, 8, 6], "percent_imaginary": 2.1}, "mean_frequency_cm-1": null, "zero_point_energy_meV_per_atom": null, "vibrational_entropy_J_per_K_mol_atoms": null, "isochoric_heat_capacity_J_per_K_mol_atoms": null}, "structure": {"cell": {"a": 4.6, "b": 4.613, "c": 12.118}, "sites": [["Si", "4c", 0.25, 0, 0.1745], ["O", "4d", 0.1063, 0.25, 0.25], ["F", "8e", 0.0107, 0.6431, 0.3994]], "relaxed_in": "r²SCAN+rVV10", "starting_structure": "a calculated one from the Alexandria database"}, "ground_state": {"method": "r²SCAN+rVV10", "program": "our DFT code", "energy_above_hull_meV_per_atom": 63, "magnetic_order": "none"}, "notes_on_the_results": {"notes": ["There are imaginary modes at 5 of the 8 wavevectors that were calculated. The lowest calculated mode is 24i cm⁻¹ at q = (1/2, 0, 0). It has 53% of its kinetic energy on F, 31% on Si and 16% on O. F moves furthest. So the crystal would probably distort at 0 K, unless zero-point motion prevents it. Heat can make such a structure stable, which harmonic phonons can't show.", "The optical frequencies at Γ are without the shift of the longitudinal modes, which takes none above the highest.", "The sums over the modes don't count as values, since they need every mode to be real. With every imaginary mode, which is 2.1% of all, taken as a real one of the same size, the sums over the zone give a mean frequency of 462 cm⁻¹, a zero-point energy of 85.9 meV per atom, and at 298 K an entropy of 23.0 and a heat capacity of 16.7 J/(K·mol of atoms). The lowest gap in the spectrum runs from 129 to 158 cm⁻¹.", "The remaining notes are on the crystal's structure and ground state.", "The crystal lies 63 meV per atom above another structure of this formula, one from our own calculations in space group P2_12_12_1."]}, "run_times": {"this_property": ["Our DFT code, r²SCAN+rVV10 single point (16 atoms, 64 k-points): 18 s on 4 vCPUs (AMD EPYC).", "Our DFT code, r²SCAN+rVV10 single point, 58 runs: from 6 s (16 atoms, 64 k-points) to 20 s (32 atoms, 32 k-points) on 16 vCPUs, summing to 12 min.", "Our DFT code, r²SCAN DFPT permittivity and Born charges with their ground state (16 atoms, 32 k-points, further k-points of its own for the field's response): 17 s on 16 vCPUs (AMD EPYC).", "phonopy, phonon spectrum and thermal properties from given force constants (16 atoms): 5 s on 4 vCPUs (Intel Xeon).", "phonopy, phonon density of states from given force constants (16 atoms): 2 s on 4 vCPUs (Intel Xeon).", "phonopy, phonon dispersion from given force constants (16 atoms): 1 s on 4 vCPUs (Intel Xeon).", "Together these used 3.2 vCPU-hours."]}}